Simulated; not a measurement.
{"material": "amorphous Si₄₁Ge₁₇Te₄₂", "nominal_atomic_percent": {"Ge": 17.0, "Si": 41.0, "Te": 42.0}, "how_its_cells_were_made": "A learned potential (a NEP) cooled 6 melts of about 100 atoms (starting temperature 1200 K) at 0.7 K/ps, under 0.3 GPa, and another, PET-MAD, annealed them. VASP, in r²SCAN+rVV10 without spin, then relaxed each glass's atoms and volume at 0 K. The melts were cooled under a load, which was chosen to bring six trial glasses near their measured densities. So fast a quench leaves more disorder than a real glass has, and the composition may really crystallise or unmix.", "cell": "Number 2 of 6. One cell's values scatter about the glass's.", "atoms_in_the_cell": {"Ge": 17, "Si": 41, "Te": 42}, "structure": {"method": "A learned potential's quench, last relaxed in r²SCAN+rVV10 by our DFT code.", "cubic_cell_side_angstrom": 14.393, "positions_angstrom": {"Ge": [[8.61, 10.68, 5.68], [3.85, 14.3, 5.78], [11.81, 0.33, 6.65], [1.88, 13.26, 6.62], [8.91, 2.78, 1.71], [8.71, 10.51, 13.4], [12.83, 14.34, 3.21], [10.49, 10.89, 7.4], [2.02, 13.51, 12.64], [6.03, 7.92, 3.14], [7.17, 0.62, 4.73], [10.31, 11.42, 11.62], [6.59, 11.64, 6.96], [4.72, 10.33, 6.06], [13.19, 4.66, 2.73], [7.07, 10.8, 9.24], [9.23, 6.65, 2.61]], "Si": [[1.8, 9.85, 11.46], [6.05, 13.96, 6.6], [8.42, 2.31, 7.84], [13.69, 11.51, 5.36], [7.2, 4.9, 5.46], [11.56, 4.37, 4.46], [4.09, 13.49, 3.56], [12.48, 7.74, 5.15], [4.47, 0.84, 10.79], [8.16, 2.73, 5.53], [3.32, 8.67, 12.78], [2.68, 2.88, 13.56], [12.98, 7.68, 7.58], [10.52, 13.89, 14.29], [13.65, 1.9, 6.68], [7.42, 8.5, 8.74], [7.79, 8.46, 6.45], [12.39, 12.41, 7.12], [2.83, 6.3, 1.22], [10.58, 6.46, 4.62], [10.91, 0.69, 4.46], [4.57, 1.62, 13.03], [2.65, 11.07, 7.08], [1.11, 14.08, 8.73], [12.94, 4.09, 6.34], [9.99, 2.78, 4.01], [9.42, 7.72, 9.57], [0.42, 13.48, 4.5], [11.23, 8.96, 8.65], [9.58, 5.75, 8.34], [14.37, 6.94, 12.83], [12.33, 5.53, 0.59], [2.21, 6.68, 13.39], [5.67, 8.11, 5.55], [4.75, 7.66, 1.12], [0.74, 1.46, 4.9], [5.48, 8.38, 11.96], [8.87, 6.39, 6.19], [6.56, 0.98, 8.39], [14.24, 6.44, 4.03], [2.76, 13.62, 10.35]], "Te": [[0.49, 7.89, 10.41], [0.64, 1.34, 13.1], [1.86, 13.23, 2.39], [8.03, 4.19, 9.48], [11.59, 13.66, 12.05], [9.11, 13.51, 3.8], [13.71, 12.38, 9.3], [6.4, 10.79, 11.88], [6.61, 2.78, 13.48], [3.34, 11.13, 9.72], [12.85, 8.0, 0.23], [6.47, 6.92, 13.76], [10.99, 1.94, 0.26], [13.29, 4.63, 12.82], [9.27, 12.24, 9.31], [12.17, 9.79, 10.88], [3.06, 2.34, 5.32], [5.32, 7.37, 9.66], [5.69, 0.75, 2.55], [0.76, 9.63, 6.31], [8.18, 13.06, 14.36], [3.76, 9.9, 0.56], [4.27, 13.64, 13.98], [6.9, 5.32, 2.94], [4.58, 2.5, 8.88], [2.98, 3.81, 1.56], [5.17, 11.18, 3.59], [2.79, 4.76, 11.85], [12.11, 5.28, 8.47], [14.3, 2.16, 2.51], [10.64, 1.49, 8.69], [9.4, 7.4, 11.98], [12.03, 10.0, 4.06], [9.77, 5.16, 0.48], [0.44, 11.42, 12.9], [1.72, 7.77, 3.0], [4.91, 5.75, 6.23], [12.22, 12.63, 1.37], [8.29, 9.05, 2.43], [0.82, 5.19, 6.0], [6.82, 14.29, 10.64], [0.45, 2.11, 8.89]]}}, "density": {"method": "The volume that VASP's r²SCAN+rVV10 gave after the learned potential's quench.", "known_error": "It was about 4% under the measured density in 32 chalcogenide glasses and films.", "g_per_cm3": 4.31}, "thermal_conductivity": {"method": "Calculated by the harmonic theory of Allen and Feldman, in r²SCAN+rVV10 without spin, by our plane-wave PAW DFT code. That relaxed the cell's atoms again at its volume, to 0.003 eV/Å, and found its force constants by perturbation theory, at 300 eV and Γ. They were interpolated to 4×4×4 wavevectors, with the long-ranged forces of the Born charges. A mode's diffusivity sums its couplings to the others by the heat flux, and we gave that sum's delta function a Gaussian's standard deviation of 0.49 meV, which is four spacings of the lower half of the modes. The modes have Bose–Einstein statistics, and the structure is frozen at every temperature. Anharmonicity, the long free paths of sound waves, any electrons' heat and a film's interfaces are left out.", "known_error": "It usually reads low, and it failed its check on changes. For about 35 chalcogenide glasses and films at room temperature, it gave a median of about 0.75 of the measured value, and 0.6 to 1.15 for eight in ten. Most bulk selenides read about 0.7, as did Ge₂Sb₂Te₅, the best-measured film, while one laboratory's films and two Te-rich glasses mostly read high. It followed the changes among bulk Ge–Ga–Se glasses, but among like tellurides it did worse than assuming none. Other temperatures are unchecked, and many such glasses soften or crystallise below 600 K.", "at_300_k_w_per_m_k": 0.148, "along_x_y_and_z_at_300_k_w_per_m_k": [0.152, 0.166, 0.127], "by_temperature_w_per_m_k": {"100 K": 0.127, "150 K": 0.138, "200 K": 0.144, "250 K": 0.147, "300 K": 0.148, "400 K": 0.15, "500 K": 0.151, "600 K": 0.152}}, "dielectric_response": {"method": "Perturbation theory in r²SCAN+rVV10 by our DFT code, on one shifted k-point, with the ions' part from the harmonic modes at Γ. One soft mode can dominate that part in a cell.", "known_error": "These weren't checked against measurements, and defect levels in a quenched cell's gap can inflate them. In 99 chalcogenide cells the electronic constant was a median 6% above that of a method in VASP, and the static one 9%. In this cell, the program warned that the k-points may be too few for this response.", "electronic_dielectric_constant": 13.6, "static_dielectric_constant": 16.9, "mean_born_charges_e": {"Ge": 0.83, "Si": 0.88, "Te": -1.2}}, "run_times": ["r²SCAN+rVV10 relaxation, perturbation theory with a field and Allen–Feldman sums in our DFT code (100 atoms): 752 s on 16 vCPUs (AMD EPYC)."]}